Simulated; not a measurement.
{"formula": "BaZnMnSe3", "space_group": "Cmcm", "property": "lattice thermal conductivity", "of": {"temperature_K": 300}, "method": {"name": "the phonons' Boltzmann equation with three-phonon, four-phonon and isotope scattering but none by spins, and wave-like tunnelling between branches, on forces from r²SCAN+rVV10", "program": "The DFT code, phono3py 4.13 and FourPhonon 1.3, with our own scripts for the force constants", "known_error": "In our test of r²SCAN near 300 K on 7 crystals with such strongly damped phonons, it was typically a factor of 1.4 from the measured value, and mostly too low. None of those was a metal or a magnet, or held hydrogen."}, "notes": ["The crystal is taken as perfectly ordered, and any mixing of its elements on one kind of site, as in a solid solution, would usually lower the conductivity, and greatly if their masses differ widely.", "The conductivity is a mean over directions, for the perfect lattice as it is at 0 K, whether or not that survives to this temperature.", "The force constants were fitted to the forces in 58 randomly displaced supercells, with Born charges found by perturbation theory with PBEsol+U, on the crystal as relaxed in that, with a U of 3.9 eV on Mn.", "The forces are those of the antiferromagnetic state that was calculated, at 0 K. Heat that the spins carry is left out, and so is their scattering of phonons. That scattering would lower the lattice's part, above all where the spins are disordered. In our test at 300 K, MnF₂, MnO and MnTe, and NiO and Fe₂O₃ with a U, came out at 0.7 to 1.4 times their measured conductivities, but Cr₂O₃ at 3.4 times.", "The strongest bonds set the cubic forces' share, which says little of a loosely held atom.", "The carriers' medians are weighted by the heat that each mode carries, and that of the free path needn't be the product of the other two. These medians follow whichever modes still carry the heat, so more scattering can raise them.", "The carriers' speed along a direction is only its part that way, and the figures that name no direction are of the mean.", "Branches are counted from the lowest at each wavevector.", "The phonons' mesh has 750 wavevectors, and a listed mode's share of the heat is that of all its equivalent wavevectors together. The modes nearest Γ also stand for the longer waves that the mesh misses, so their shares, and those of the lowest frequencies, depend on the mesh.", "Tunnelling between branches is in the conductivity, and is left out of the shares of the heat and of the medians.", "An element's sites are numbered in the order in which the structure lists them.", "The heat capacity and the diffusivity too are the vibrations' alone.", "Wavevectors q are in the reciprocal axes of the conventional cell.", "The remaining notes are on the crystal's structure and ground state.", "Without a U, the gap in r²SCAN+rVV10 of a compound with moments on an open d shell can be several times too narrow.", "r²SCAN+rVV10 can choose the wrong magnetic order, or give one to a crystal that really has none."], "caution": "Some of these results are doubtful; see the notes after them.", "structure": {"cell": {"a": 4.112, "b": 13.949, "c": 10.289}, "sites": [["Ba", "4c", 0, 0.2488, 0.25], ["Zn", "4c", 0, 0.5322, 0.25], ["Mn", "4a", 0, 0, 0], ["Se", "4c", 0, 0.9322, 0.25], ["Se", "8f", 0, 0.371, 0.5547]], "relaxed_in": "r²SCAN+rVV10", "starting_structure": "a calculated one from the Open Quantum Materials Database"}, "values": {"conductivity_W_per_m_K": 1.2, "conductivity_by_axis_W_per_m_K": {"a": 1.7, "b": 1.0, "c": 0.83}, "isotopically_pure_conductivity_W_per_m_K": 1.2, "conductivity_in_100_nm_grains_W_per_m_K": 1.0, "conductivity_by_axis_within_one_100_nm_grain_W_per_m_K": {"a": 1.5, "b": 0.79, "c": 0.75}, "frequency_below_which_heat_is_carried_in_100_nm_grains_cm-1": {"50%": 59, "90%": 124}, "percent_of_heat_by_the_lowest_three_branches_in_100_nm_grains": 42, "lattice_thermal_diffusivity_mm2_per_s": 0.72, "isochoric_heat_capacity_MJ_per_m3_K": 1.63, "heat_carriers": {"median_free_path_nm": 6.5, "median_speed_km_per_s": 1.7, "median_lifetime_ps": 4.1, "percent_of_heat_capacity_that_carries_half_the_heat": 1.9}, "heat_carriers_along_the_best_direction": {"median_speed_km_per_s": 1.4, "median_lifetime_ps": 3.3, "percent_of_heat_capacity_that_carries_half_the_heat": 1.9}, "heat_carriers_along_the_worst_direction": {"median_speed_km_per_s": 1.1, "median_lifetime_ps": 4.0, "percent_of_heat_capacity_that_carries_half_the_heat": 1.2}, "frequency_below_which_heat_is_carried_cm-1": {"50%": 49, "90%": 115}, "percent_of_heat_by_frequency_cm-1": {"0 to 20": 19, "20 to 40": 23, "40 to 60": 16, "60 to 80": 16, "80 to 100": 9, "100 to 120": 7, "120 to 140": 3, "140 to 160": 1, "over 160": 5}, "percent_of_heat_by_branch": {"1": 13, "2": 17, "3": 20, "4": 7, "5": 5, "6": 5, "7 to 36": 32}, "modes_that_carry_the_most_heat": [{"branch": 3, "at": "q = (0, 1/5, 0)", "equivalent_wavevectors": 2, "frequency_cm-1": 18, "speed_km_per_s": 3.7, "lifetime_ps": 70, "percent_of_heat": 5.2}, {"branch": 2, "at": "q = (1/15, 1/5, 0)", "equivalent_wavevectors": 4, "frequency_cm-1": 15, "speed_km_per_s": 2.0, "lifetime_ps": 73, "percent_of_heat": 3.4}, {"branch": 3, "at": "q = (1/15, 0, 0)", "equivalent_wavevectors": 2, "frequency_cm-1": 23, "speed_km_per_s": 4.1, "lifetime_ps": 24, "percent_of_heat": 2.8}, {"branch": 3, "at": "q = (1/15, 1/5, 0)", "equivalent_wavevectors": 4, "frequency_cm-1": 30, "speed_km_per_s": 4.0, "lifetime_ps": 7.8, "percent_of_heat": 1.4}, {"branch": 1, "at": "q = (1/15, 1/5, 1/5)", "equivalent_wavevectors": 8, "frequency_cm-1": 19, "speed_km_per_s": 1.9, "lifetime_ps": 18, "percent_of_heat": 1.4}, {"branch": 1, "at": "q = (0, 1/5, 1/5)", "equivalent_wavevectors": 4, "frequency_cm-1": 16, "speed_km_per_s": 2.0, "lifetime_ps": 23, "percent_of_heat": 1.2}, {"branch": 1, "at": "q = (1/15, 0, 0)", "equivalent_wavevectors": 2, "frequency_cm-1": 12, "speed_km_per_s": 2.1, "lifetime_ps": 38, "percent_of_heat": 1.2}, {"branch": 3, "at": "q = (1/15, 1/5, 1/5)", "equivalent_wavevectors": 8, "frequency_cm-1": 35, "speed_km_per_s": 3.2, "lifetime_ps": 5.1, "percent_of_heat": 1.1}], "heat_capacity_weighted_anharmonic_linewidth_percent_of_frequency": 4.3, "cubic_forces_at_classical_thermal_displacements_percent_of_harmonic": 23, "four_phonon_percent_of_heat_carrying_phonons_scattering": 14, "tunnelling_percent_of_conductivity": 16}, "ground_state": {"method": "r²SCAN+rVV10", "program": "dft", "energy_above_hull_meV_per_atom": 48, "magnetic_order": "antiferromagnetic"}, "notes_on_the_results": {"notes": ["The conductivity would be 15% higher without four-phonon scattering, and unchanged in the relaxation-time approximation.", "Our own correction for the longest sound waves, which phono3py's mesh samples poorly, gives 8% of the conductivity.", "The grains' walls are taken to scatter every phonon. The conductivity in grains includes 0.19 W/(m K) of tunnelling, which was calculated again with the walls' scattering added to the modes' widths. The values by axis within one grain include tunnelling.", "Tunnelling isn't calculated again for the mean values without four-phonon scattering and with one isotope of each element, but is held at 0.19 W/(m K).", "By the fitted force constants, the lowest optical mode at Γ is 45 cm⁻¹, with 41% of its kinetic energy on Se (30% on Se2 and 11% on Se1), 36% on Ba and 17% on Mn; and the lowest mode of the waves that double the cell, at q = (0, 0, 1/2), is 25 cm⁻¹, moving the atoms mostly along b, with 45% of its kinetic energy on Se (31% on Se2 and 14% on Se1) and 35% on Ba. Under 40 cm⁻¹ the fit can be off by tens of cm⁻¹, and can hide a weak instability. A mode can be low because its atoms are heavy, so these shares needn't show which atom is held most loosely.", "At 300 K its phonons are strongly damped. Heat then also shifts their frequencies, which is left out, and can change the value by a third or more.", "A separate calculation of its harmonic spectrum, by frozen waves, found no imaginary mode at its own wavevectors."]}, "run_times": {"this_property": ["Drawing of randomly displaced supercells: 2 s on 4 vCPUs (Intel Xeon).", "r²SCAN+rVV10 single point, 62 runs (spin-polarised): from 27 s (72 atoms, 4 k-points) to 3.5 min (120 atoms, 12 k-points) on 16 vCPUs, summing to 76 min.", "PBEsol+U single point (24 atoms, 20 k-points, spin-polarised): 47 s on 4 vCPUs (Intel Xeon).", "PBEsol+U single point (24 atoms, 72 k-points, spin-polarised): 13 s on 16 vCPUs (AMD EPYC).", "PBEsol+U relaxation (24 atoms, 20 k-points, spin-polarised, 6 steps): 17 s on 16 vCPUs (AMD EPYC).", "PBEsol+U single point with band energies, 2 runs (24 atoms, 72 k-points, spin-polarised): 15 s (bands at 4 k-points) and 22 s (bands at 36 k-points) on 16 vCPUs (AMD EPYC).", "PBEsol+U DFPT permittivity and Born charges with their ground state (24 atoms, 32 k-points, further k-points of its own for the field's response, spin-polarised): 3.3 min on 16 vCPUs (AMD EPYC).", "phono3py and FourPhonon, phonon Boltzmann transport with three-phonon scattering and randomly sampled four-phonon processes, after a fit of force constants to given forces (12 atoms, 750 three-phonon q-points): 3.9 min on 16 vCPUs (AMD EPYC).", "Together these used 23 vCPU-hours."]}}